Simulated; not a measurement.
{"material": "amorphous Sc₀.₇Al₀.₃O₁.₅ on GaN", "family": "amorphous insulators on GaN and silicon carbide", "design": {"channel": "GaN", "host": "Sc", "guest": "Al", "share": 0.3, "nitrogen": 0}, "what": "one periodic stack of amorphous Sc₀.₇Al₀.₃O₁.₅ and GaN(0001), with two interfaces", "formula": "Al14Ga120Sc32H18N120O78", "method": "Quenched from the melt with the learned potential PET-MAD, and partly relaxed in r²SCAN with the channel's inner planes held. The barriers use this stack's line-up, HSE06 edges for the channel, and dielectric-dependent PBE0 edges for the vibrating glass. The channel is two mirrored halves, whose backs are capped with hydrogen and face each other across a gap.", "check_against_measurements": {"summary": "Barriers for holes were compared with 18 photoemission values from three groups, mostly of simple oxides on GaN. A change of insulator within one group's values was 0.63 eV off, against 1.03 eV for predicting no change, but among the metal oxides alone it was hardly better than predicting no change. Barriers for electrons failed the same check (1.6 eV off, no better than no change), and oxynitrides, the interface's own dipole and the other properties are unchecked.", "properties": {"barrier for holes": {"bar": "missed, with an error in a change of 0.63 eV, where 0.5 was allowed and predicting no change gives 1.03", "least_change_taken_as_resolved": "0.65 eV"}}, "failed": {"barrier for electrons": "an error in a change of 1.63 eV, against a bar of 0.50 and 1.60 for predicting no change"}}, "known_limit": "Against 12 measured cases on GaN and SiC, ten of this method's conduction edges were within about 0.8 eV, as often high as low. MgO's was about 3 eV too low, and that of an oxide of Al and Ti 1.5 eV too high. So a change in the barrier for electrons between insulators was no better than predicting none.", "caveats": ["By our own rule, a cell is partly crystallised if its cations' strongest Bragg peak is over half a perfect crystal's. Glassy ones have 0.15 to 0.4 of it, and some lie between.", "The hybrid's gaps of these glasses can miss those of real films by about 2 eV either way. Silica's is 9.9 eV against a measured 8.9 (Afanas'ev and Stesmans, 2000), and MgO's barriers on GaN are 2.3 eV for holes and 0.1 for electrons, against a measured 1.2 and 2.8 (Supardan and colleagues, 2019)."], "quench_ps": 13.8, "partly_crystallised": false, "strongest_bragg_peak_of_the_cations": 0.306, "barriers_ev": {"electrons": 1.993, "holes": 1.15}, "r2scan_gap_at_one_k_point_ev": 2.385, "largest_force_left_ev_angstrom": 0.037, "structure_from_learned_potential": {"lattice_angstrom": [[9.567, 5.524, 0.0], [-9.567, 5.524, 0.0], [0.0, 0.0, 46.224]], "sites_fractional": [["Ga", 0.0005, 0.5012, 0.6083], ["Ga", 0.1635, 0.8339, 0.6083], ["Ga", 0.996, 0.9947, 0.605], ["Ga", 0.1689, 0.3331, 0.6081], ["Ga", 0.3289, 0.6649, 0.6063], ["Ga", 0.3359, 0.1689, 0.6069], ["Ga", 0.4992, 0.4992, 0.605], ["Ga", 0.6644, 0.8315, 0.6054], ["Ga", 0.4954, 0.9982, 0.6026], ["Ga", 0.6679, 0.3319, 0.6063], ["Ga", 0.8292, 0.6604, 0.6079], ["Ga", 0.8348, 0.1675, 0.6085], ["N", 0.1642, 0.669, 0.5931], ["N", 0.3258, 0.9996, 0.5923], ["N", 0.166, 0.1651, 0.5935], ["N", 0.3311, 0.4987, 0.593], ["N", 0.4973, 0.8303, 0.592], ["N", 0.5017, 0.3337, 0.5923], ["N", 0.6663, 0.6652, 0.5924], ["N", 0.8312, 0.9999, 0.5931], ["N", 0.6689, 0.1649, 0.5926], ["N", 0.8335, 0.4981, 0.593], ["N", 0.9953, 0.8274, 0.5934], ["N", 0.0025, 0.3343, 0.5944], ["Ga", 0.1659, 0.6672, 0.5511], ["Ga", 0.331, 0.9996, 0.5503], ["Ga", 0.167, 0.167, 0.551], ["Ga", 0.3326, 0.4996, 0.5507], ["Ga", 0.4996, 0.8323, 0.5501], ["Ga", 0.5005, 0.3332, 0.5504], ["Ga", 0.6673, 0.6665, 0.5505], ["Ga", 0.8329, 0.0005, 0.5508], ["Ga", 0.6681, 0.1671, 0.5505], ["Ga", 0.8338, 0.5001, 0.551], ["Ga", 0.9994, 0.8318, 0.551], ["Ga", 0.0005, 0.3338, 0.5516], ["N", 0.0, 0.5, 0.537], ["N", 0.1667, 0.8333, 0.537], ["N", 0.0, 0.0, 0.537], ["N", 0.1667, 0.3333, 0.537], ["N", 0.3333, 0.6667, 0.537], ["N", 0.3333, 0.1667, 0.537], ["N", 0.5, 0.5, 0.537], ["N", 0.6667, 0.8333, 0.537], ["N", 0.5, 0.0, 0.537], ["N", 0.6667, 0.3333, 0.537], ["N", 0.8333, 0.6667, 0.537], ["N", 0.8333, 0.1667, 0.537], ["Ga", 0.0, 0.5, 0.4946], ["Ga", 0.1667, 0.8333, 0.4946], ["Ga", 0.0, 0.0, 0.4946], ["Ga", 0.1667, 0.3333, 0.4946], ["Ga", 0.3333, 0.6667, 0.4946], ["Ga", 0.3333, 0.1667, 0.4946], ["Ga", 0.5, 0.5, 0.4946], ["Ga", 0.6667, 0.8333, 0.4946], ["Ga", 0.5, 0.0, 0.4946], ["Ga", 0.6667, 0.3333, 0.4946], ["Ga", 0.8333, 0.6667, 0.4946], ["Ga", 0.8333, 0.1667, 0.4946], ["N", 0.1667, 0.6667, 0.4808], ["N", 0.3333, 1.0, 0.4808], ["N", 0.1667, 0.1667, 0.4808], ["N", 0.3333, 0.5, 0.4808], ["N", 0.5, 0.8333, 0.4808], ["N", 0.5, 0.3333, 0.4808], ["N", 0.6667, 0.6667, 0.4808], ["N", 0.8333, 1.0, 0.4808], ["N", 0.6667, 0.1667, 0.4808], ["N", 0.8333, 0.5, 0.4808], ["N", 0.0, 0.8333, 0.4808], ["N", 1.0, 0.3333, 0.4808], ["Ga", 0.1667, 0.6667, 0.4384], ["Ga", 0.3333, 1.0, 0.4384], ["Ga", 0.1667, 0.1667, 0.4384], ["Ga", 0.3333, 0.5, 0.4384], ["Ga", 0.5, 0.8333, 0.4384], ["Ga", 0.5, 0.3333, 0.4384], ["Ga", 0.6667, 0.6667, 0.4384], ["Ga", 0.8333, 1.0, 0.4384], ["Ga", 0.6667, 0.1667, 0.4384], ["Ga", 0.8333, 0.5, 0.4384], ["Ga", 0.0, 0.8333, 0.4384], ["Ga", 1.0, 0.3333, 0.4384], ["N", 0.0, 0.5, 0.4246], ["N", 0.1667, 0.8333, 0.4246], ["N", 0.0, 0.0, 0.4246], ["N", 0.1667, 0.3333, 0.4246], ["N", 0.3333, 0.6667, 0.4246], ["N", 0.3333, 0.1667, 0.4246], ["N", 0.5, 0.5, 0.4246], ["N", 0.6667, 0.8333, 0.4246], ["N", 0.5, 0.0, 0.4246], ["N", 0.6667, 0.3333, 0.4246], ["N", 0.8333, 0.6667, 0.4246], ["N", 0.8333, 0.1667, 0.4246], ["Ga", 0.0, 0.5, 0.3822], ["Ga", 0.1667, 0.8333, 0.3822], ["Ga", 0.0, 0.0, 0.3822], ["Ga", 0.1667, 0.3333, 0.3822], ["Ga", 0.3333, 0.6667, 0.3822], ["Ga", 0.3333, 0.1667, 0.3822], ["Ga", 0.5, 0.5, 0.3822], ["Ga", 0.6667, 0.8333, 0.3822], ["Ga", 0.5, 0.0, 0.3822], ["Ga", 0.6667, 0.3333, 0.3822], ["Ga", 0.8333, 0.6667, 0.3822], ["Ga", 0.8333, 0.1667, 0.3822], ["N", 0.1667, 0.6667, 0.3684], ["N", 0.3333, 1.0, 0.3684], ["N", 0.1667, 0.1667, 0.3684], ["N", 0.3333, 0.5, 0.3684], ["N", 0.5, 0.8333, 0.3684], ["N", 0.5, 0.3333, 0.3684], ["N", 0.6667, 0.6667, 0.3684], ["N", 0.8333, 1.0, 0.3684], ["N", 0.6667, 0.1667, 0.3684], ["N", 0.8333, 0.5, 0.3684], ["N", 0.0, 0.8333, 0.3684], ["N", 1.0, 0.3333, 0.3684], ["H", 0.3333, 1.0, 0.3463], ["H", 0.1667, 0.1667, 0.3463], ["H", 0.3333, 0.5, 0.3463], ["H", 0.5, 0.8333, 0.3463], ["H", 0.6667, 0.6667, 0.3463], ["H", 0.6667, 0.1667, 0.3463], ["H", 0.8333, 0.5, 0.3463], ["H", 0.0, 0.8333, 0.3463], ["H", 1.0, 0.3333, 0.3463], ["Ga", 0.0056, 0.5044, 0.9996], ["Ga", 0.1715, 0.8299, 0.0019], ["Ga", 0.0059, 0.0039, 0.0014], ["Ga", 0.1691, 0.337, 0.0077], ["Ga", 0.3452, 0.6757, 0.0001], ["Ga", 0.3404, 0.1723, 0.0006], ["Ga", 0.5048, 0.5034, 0.0004], ["Ga", 0.6728, 0.8412, 0.9981], ["Ga", 0.5033, 0.0078, 0.9976], ["Ga", 0.6708, 0.3405, 0.9996], ["Ga", 0.8371, 0.6758, 0.9979], ["Ga", 0.8344, 0.1687, 0.9984], ["N", 0.1737, 0.6651, 0.0145], ["N", 0.3363, 0.0022, 0.014], ["N", 0.1727, 0.1716, 0.0146], ["N", 0.3374, 0.5045, 0.0139], ["N", 0.5076, 0.8432, 0.0132], ["N", 0.5039, 0.3382, 0.0146], ["N", 0.6697, 0.6731, 0.0135], ["N", 0.8395, 0.0062, 0.0138], ["N", 0.6705, 0.173, 0.0133], ["N", 0.8398, 0.5084, 0.0125], ["N", 0.0049, 0.8349, 0.0141], ["N", 0.0006, 0.335, 0.0139], ["Ga", 0.1676, 0.6661, 0.0565], ["Ga", 0.3346, 0.0001, 0.0561], ["Ga", 0.1675, 0.1654, 0.0573], ["Ga", 0.3359, 0.5026, 0.057], ["Ga", 0.502, 0.8359, 0.0556], ["Ga", 0.5009, 0.334, 0.0564], ["Ga", 0.668, 0.6685, 0.0556], ["Ga", 0.8334, 0.0007, 0.0558], ["Ga", 0.6666, 0.1671, 0.0555], ["Ga", 0.8339, 0.5016, 0.0554], ["Ga", 0.9999, 0.8324, 0.0562], ["Ga", 0.9976, 0.333, 0.0568], ["N", 0.0, 0.5, 0.07], ["N", 0.1667, 0.8333, 0.07], ["N", 0.0, 0.0, 0.07], ["N", 0.1667, 0.3333, 0.07], ["N", 0.3333, 0.6667, 0.07], ["N", 0.3333, 0.1667, 0.07], ["N", 0.5, 0.5, 0.07], ["N", 0.6667, 0.8333, 0.07], ["N", 0.5, 0.0, 0.07], ["N", 0.6667, 0.3333, 0.07], ["N", 0.8333, 0.6667, 0.07], ["N", 0.8333, 0.1667, 0.07], ["Ga", 0.0, 0.5, 0.1124], ["Ga", 0.1667, 0.8333, 0.1124], ["Ga", 0.0, 0.0, 0.1124], ["Ga", 0.1667, 0.3333, 0.1124], ["Ga", 0.3333, 0.6667, 0.1124], ["Ga", 0.3333, 0.1667, 0.1124], ["Ga", 0.5, 0.5, 0.1124], ["Ga", 0.6667, 0.8333, 0.1124], ["Ga", 0.5, 0.0, 0.1124], ["Ga", 0.6667, 0.3333, 0.1124], ["Ga", 0.8333, 0.6667, 0.1124], ["Ga", 0.8333, 0.1667, 0.1124], ["N", 0.1667, 0.6667, 0.1262], ["N", 0.3333, 1.0, 0.1262], ["N", 0.1667, 0.1667, 0.1262], ["N", 0.3333, 0.5, 0.1262], ["N", 0.5, 0.8333, 0.1262], ["N", 0.5, 0.3333, 0.1262], ["N", 0.6667, 0.6667, 0.1262], ["N", 0.8333, 1.0, 0.1262], ["N", 0.6667, 0.1667, 0.1262], ["N", 0.8333, 0.5, 0.1262], ["N", 0.0, 0.8333, 0.1262], ["N", 1.0, 0.3333, 0.1262], ["Ga", 0.1667, 0.6667, 0.1686], ["Ga", 0.3333, 1.0, 0.1686], ["Ga", 0.1667, 0.1667, 0.1686], ["Ga", 0.3333, 0.5, 0.1686], ["Ga", 0.5, 0.8333, 0.1686], ["Ga", 0.5, 0.3333, 0.1686], ["Ga", 0.6667, 0.6667, 0.1686], ["Ga", 0.8333, 1.0, 0.1686], ["Ga", 0.6667, 0.1667, 0.1686], ["Ga", 0.8333, 0.5, 0.1686], ["Ga", 0.0, 0.8333, 0.1686], ["Ga", 1.0, 0.3333, 0.1686], ["N", 0.0, 0.5, 0.1824], ["N", 0.1667, 0.8333, 0.1824], ["N", 0.0, 0.0, 0.1824], ["N", 0.1667, 0.3333, 0.1824], ["N", 0.3333, 0.6667, 0.1824], ["N", 0.3333, 0.1667, 0.1824], ["N", 0.5, 0.5, 0.1824], ["N", 0.6667, 0.8333, 0.1824], ["N", 0.5, 0.0, 0.1824], ["N", 0.6667, 0.3333, 0.1824], ["N", 0.8333, 0.6667, 0.1824], ["N", 0.8333, 0.1667, 0.1824], ["Ga", 0.0, 0.5, 0.2247], ["Ga", 0.1667, 0.8333, 0.2247], ["Ga", 0.0, 0.0, 0.2247], ["Ga", 0.1667, 0.3333, 0.2247], ["Ga", 0.3333, 0.6667, 0.2247], ["Ga", 0.3333, 0.1667, 0.2247], ["Ga", 0.5, 0.5, 0.2247], ["Ga", 0.6667, 0.8333, 0.2247], ["Ga", 0.5, 0.0, 0.2247], ["Ga", 0.6667, 0.3333, 0.2247], ["Ga", 0.8333, 0.6667, 0.2247], ["Ga", 0.8333, 0.1667, 0.2247], ["N", 0.1667, 0.6667, 0.2386], ["N", 0.3333, 1.0, 0.2386], ["N", 0.1667, 0.1667, 0.2386], ["N", 0.3333, 0.5, 0.2386], ["N", 0.5, 0.8333, 0.2386], ["N", 0.5, 0.3333, 0.2386], ["N", 0.6667, 0.6667, 0.2386], ["N", 0.8333, 1.0, 0.2386], ["N", 0.6667, 0.1667, 0.2386], ["N", 0.8333, 0.5, 0.2386], ["N", 0.0, 0.8333, 0.2386], ["N", 1.0, 0.3333, 0.2386], ["H", 0.3333, 1.0, 0.2607], ["H", 0.1667, 0.1667, 0.2607], ["H", 0.3333, 0.5, 0.2607], ["H", 0.5, 0.8333, 0.2607], ["H", 0.6667, 0.6667, 0.2607], ["H", 0.6667, 0.1667, 0.2607], ["H", 0.8333, 0.5, 0.2607], ["H", 0.0, 0.8333, 0.2607], ["H", 1.0, 0.3333, 0.2607], ["Sc", 0.8259, 0.471, 0.6733], ["O", 0.0008, 0.6219, 0.6999], ["O", 0.5001, 0.5088, 0.961], ["O", 0.3865, 0.0052, 0.8494], ["Sc", 0.5166, 0.1558, 0.6659], ["O", 0.8048, 0.9874, 0.9077], ["O", 0.8462, 0.5126, 0.9158], ["O", 0.8326, 0.1833, 0.9588], ["O", 0.0429, 0.8927, 0.913], ["O", 0.299, 0.4145, 0.8711], ["Sc", 0.1568, 0.0387, 0.8845], ["Al", 0.3604, 0.3466, 0.6624], ["O", 0.6853, 0.2089, 0.9131], ["O", 0.0489, 0.2096, 0.8396], ["Sc", 0.666, 0.0186, 0.934], ["O", 0.1013, 0.1721, 0.896], ["Al", 0.9404, 0.7058, 0.7229], ["O", 0.1961, 0.319, 0.6486], ["Sc", 0.4852, 0.8415, 0.6637], ["O", 0.5177, 0.0367, 0.9579], ["O", 0.9913, 0.9823, 0.645], ["O", 0.6281, 0.6821, 0.6955], ["O", 0.9066, 0.1833, 0.7853], ["Al", 0.492, 0.7578, 0.7578], ["O", 0.6386, 0.8001, 0.6449], ["Al", 0.1658, 0.3558, 0.8987], ["O", 0.4452, 0.1326, 0.7093], ["O", 0.7694, 0.2476, 0.8526], ["O", 0.5998, 0.8469, 0.7885], ["O", 0.6613, 0.3629, 0.9603], ["Sc", 0.3726, 0.2981, 0.783], ["O", 0.5734, 0.3398, 0.853], ["Al", 0.0659, 0.9818, 0.7592], ["O", 0.9421, 0.8291, 0.6977], ["Sc", 0.9051, 0.1372, 0.8722], ["Sc", 0.7435, 0.0152, 0.766], ["O", 0.3745, 0.347, 0.7006], ["O", 0.1426, 0.8356, 0.6497], ["O", 0.6489, 0.1213, 0.7494], ["Sc", 0.8468, 0.7951, 0.8417], ["O", 0.1839, 0.732, 0.9005], ["O", 0.346, 0.8142, 0.6942], ["O", 0.2302, 0.1268, 0.7479], ["Sc", 0.5111, 0.2024, 0.9352], ["O", 0.8403, 0.4473, 0.7504], ["O", 0.8989, 0.9594, 0.751], ["Sc", 0.654, 0.8095, 0.8842], ["O", 0.8103, 0.7268, 0.8838], ["O", 0.0703, 0.0112, 0.7976], ["O", 0.4661, 0.9879, 0.6413], ["Sc", 0.1631, 0.6824, 0.6713], ["O", 0.5572, 0.3757, 0.9066], ["Al", 0.1902, 0.759, 0.7627], ["O", 0.3739, 0.6864, 0.96], ["O", 0.3643, 0.8143, 0.7533], ["Sc", 0.6728, 0.5303, 0.9356], ["O", 0.0319, 0.0032, 0.9623], ["Sc", 0.4877, 0.9703, 0.7228], ["Sc", 0.2242, 0.9663, 0.82], ["Al", 0.8889, 0.4128, 0.8365], ["O", 0.5544, 0.6287, 0.9105], ["O", 0.8075, 0.9446, 0.8515], ["O", 0.1173, 0.5782, 0.7703], ["O", 0.7805, 0.6572, 0.741], ["Sc", 0.3646, 0.9041, 0.8873], ["O", 0.0572, 0.4644, 0.8223], ["Sc", 0.7896, 0.8653, 0.7149], ["O", 0.8929, 0.5369, 0.8601], ["O", 0.5266, 0.889, 0.8988], ["O", 0.5607, 0.3845, 0.7588], ["O", 0.6773, 0.3132, 0.6456], ["Sc", 0.8705, 0.8867, 0.9368], ["O", 0.5879, 0.6704, 0.851], ["Al", 0.303, 0.1692, 0.713], ["Sc", 0.5678, 0.523, 0.7241], ["Sc", 0.9679, 0.6854, 0.8912], ["O", 0.1984, 0.7907, 0.8018], ["O", 0.8008, 0.4031, 0.8039], ["O", 0.0028, 0.5213, 0.6476], ["Sc", 0.1943, 0.6478, 0.9389], ["O", 0.3163, 0.6758, 0.6456], ["O", 0.6081, 0.0348, 0.6856], ["Al", 0.7872, 0.1486, 0.6827], ["O", 0.8213, 0.7005, 0.9583], ["Al", 0.4262, 0.5828, 0.9382], ["O", 0.992, 0.3334, 0.8984], ["O", 0.4951, 0.501, 0.646], ["Al", 0.6487, 0.6541, 0.6593], ["O", 0.7906, 0.6343, 0.6474], ["O", 0.0275, 0.4991, 0.96], ["O", 0.4345, 0.4367, 0.8181], ["Sc", 0.746, 0.5297, 0.7778], ["O", 0.2523, 0.4858, 0.9252], ["Sc", 0.673, 0.302, 0.7295], ["O", 0.1945, 0.3005, 0.791], ["O", 0.4836, 0.5954, 0.759], ["Al", 0.0364, 0.1568, 0.8032], ["Al", 0.065, 0.9151, 0.67], ["O", 0.3898, 0.15, 0.8044], ["O", 0.3763, 0.2057, 0.6467], ["Sc", 0.0314, 0.1484, 0.6683], ["Sc", 0.7199, 0.3666, 0.8838], ["O", 0.0792, 0.8213, 0.7492], ["Sc", 0.5034, 0.4757, 0.8691], ["O", 0.3263, 0.0481, 0.9082], ["O", 0.7483, 0.67, 0.8063], ["O", 0.0746, 0.8961, 0.8521], ["Sc", 0.9378, 0.3862, 0.7766], ["O", 0.6988, 0.8791, 0.959], ["O", 0.3421, 0.1611, 0.9612], ["O", 0.6644, 0.4385, 0.7004], ["O", 0.3353, 0.619, 0.8159], ["O", 0.6162, 0.875, 0.732], ["Sc", 0.551, 0.1845, 0.8313], ["Sc", 0.544, 0.6502, 0.8082], ["Sc", 0.8817, 0.3482, 0.933], ["O", 0.8695, 0.1709, 0.6481], ["O", 0.1651, 0.0802, 0.6877], ["O", 0.1838, 0.8095, 0.9621], ["Sc", 0.1908, 0.9762, 0.9448], ["Al", 0.1871, 0.6235, 0.8067], ["O", 0.8035, 0.3014, 0.6968], ["Sc", 0.2393, 0.4109, 0.8289], ["O", 0.8775, 0.07, 0.6982]]}, "structure_after_r2scan": {"lattice_angstrom": [[9.567, 5.524, 0.0], [-9.567, 5.524, 0.0], [0.0, 0.0, 46.224]], "sites_fractional": [["Ga", 0.9984, 0.5003, 0.6082], ["Ga", 0.1618, 0.833, 0.6084], ["Ga", 0.9947, 0.9943, 0.605], ["Ga", 0.1669, 0.3319, 0.6081], ["Ga", 0.327, 0.664, 0.6064], ["Ga", 0.3346, 0.1679, 0.6069], ["Ga", 0.4974, 0.4983, 0.6049], ["Ga", 0.663, 0.831, 0.6055], ["Ga", 0.4942, 0.9973, 0.6029], ["Ga", 0.6661, 0.3307, 0.6059], ["Ga", 0.827, 0.6596, 0.608], ["Ga", 0.8331, 0.1666, 0.6086], ["N", 0.1626, 0.6684, 0.5932], ["N", 0.3249, 0.9988, 0.5925], ["N", 0.1649, 0.1644, 0.5935], ["N", 0.3295, 0.4979, 0.5931], ["N", 0.4957, 0.8295, 0.592], ["N", 0.5, 0.333, 0.5922], ["N", 0.6644, 0.6645, 0.5924], ["N", 0.83, 0.9994, 0.5931], ["N", 0.6674, 0.1637, 0.5925], ["N", 0.8319, 0.4978, 0.5929], ["N", 0.9938, 0.8266, 0.5934], ["N", 0.001, 0.3334, 0.5945], ["Ga", 0.1657, 0.6672, 0.5512], ["Ga", 0.3309, 0.9996, 0.5505], ["Ga", 0.167, 0.1669, 0.5511], ["Ga", 0.3324, 0.4997, 0.5508], ["Ga", 0.4994, 0.8322, 0.5503], ["Ga", 0.5003, 0.3332, 0.5504], ["Ga", 0.6671, 0.6664, 0.5506], ["Ga", 0.8326, 0.0005, 0.5509], ["Ga", 0.668, 0.1669, 0.5506], ["Ga", 0.8337, 0.5003, 0.5511], ["Ga", 0.9992, 0.8316, 0.5511], ["Ga", 0.0003, 0.3337, 0.5517], ["N", 0.0, 0.5, 0.537], ["N", 0.1667, 0.8333, 0.537], ["N", 0.0, 0.0, 0.537], ["N", 0.1667, 0.3333, 0.537], ["N", 0.3333, 0.6667, 0.537], ["N", 0.3333, 0.1667, 0.537], ["N", 0.5, 0.5, 0.537], ["N", 0.6667, 0.8333, 0.537], ["N", 0.5, 0.0, 0.537], ["N", 0.6667, 0.3333, 0.537], ["N", 0.8333, 0.6667, 0.537], ["N", 0.8333, 0.1667, 0.537], ["Ga", 0.0, 0.5, 0.4946], ["Ga", 0.1667, 0.8333, 0.4946], ["Ga", 0.0, 0.0, 0.4946], ["Ga", 0.1667, 0.3333, 0.4946], ["Ga", 0.3333, 0.6667, 0.4946], ["Ga", 0.3333, 0.1667, 0.4946], ["Ga", 0.5, 0.5, 0.4946], ["Ga", 0.6667, 0.8333, 0.4946], ["Ga", 0.5, 0.0, 0.4946], ["Ga", 0.6667, 0.3333, 0.4946], ["Ga", 0.8333, 0.6667, 0.4946], ["Ga", 0.8333, 0.1667, 0.4946], ["N", 0.1667, 0.6667, 0.4808], ["N", 0.3333, 1.0, 0.4808], ["N", 0.1667, 0.1667, 0.4808], ["N", 0.3333, 0.5, 0.4808], ["N", 0.5, 0.8333, 0.4808], ["N", 0.5, 0.3333, 0.4808], ["N", 0.6667, 0.6667, 0.4808], ["N", 0.8333, 1.0, 0.4808], ["N", 0.6667, 0.1667, 0.4808], ["N", 0.8333, 0.5, 0.4808], ["N", 0.0, 0.8333, 0.4808], ["N", 1.0, 0.3333, 0.4808], ["Ga", 0.1667, 0.6667, 0.4384], ["Ga", 0.3333, 1.0, 0.4384], ["Ga", 0.1667, 0.1667, 0.4384], ["Ga", 0.3333, 0.5, 0.4384], ["Ga", 0.5, 0.8333, 0.4384], ["Ga", 0.5, 0.3333, 0.4384], ["Ga", 0.6667, 0.6667, 0.4384], ["Ga", 0.8333, 1.0, 0.4384], ["Ga", 0.6667, 0.1667, 0.4384], ["Ga", 0.8333, 0.5, 0.4384], ["Ga", 0.0, 0.8333, 0.4384], ["Ga", 1.0, 0.3333, 0.4384], ["N", 0.0, 0.5, 0.4246], ["N", 0.1667, 0.8333, 0.4246], ["N", 0.0, 0.0, 0.4246], ["N", 0.1667, 0.3333, 0.4246], ["N", 0.3333, 0.6667, 0.4246], ["N", 0.3333, 0.1667, 0.4246], ["N", 0.5, 0.5, 0.4246], ["N", 0.6667, 0.8333, 0.4246], ["N", 0.5, 0.0, 0.4246], ["N", 0.6667, 0.3333, 0.4246], ["N", 0.8333, 0.6667, 0.4246], ["N", 0.8333, 0.1667, 0.4246], ["Ga", 0.0, 0.5, 0.3822], ["Ga", 0.1667, 0.8333, 0.3822], ["Ga", 0.0, 0.0, 0.3822], ["Ga", 0.1667, 0.3333, 0.3822], ["Ga", 0.3333, 0.6667, 0.3822], ["Ga", 0.3333, 0.1667, 0.3822], ["Ga", 0.5, 0.5, 0.3822], ["Ga", 0.6667, 0.8333, 0.3822], ["Ga", 0.5, 0.0, 0.3822], ["Ga", 0.6667, 0.3333, 0.3822], ["Ga", 0.8333, 0.6667, 0.3822], ["Ga", 0.8333, 0.1667, 0.3822], ["N", 0.1667, 0.6667, 0.3684], ["N", 0.3333, 1.0, 0.3684], ["N", 0.1667, 0.1667, 0.3684], ["N", 0.3333, 0.5, 0.3684], ["N", 0.5, 0.8333, 0.3684], ["N", 0.5, 0.3333, 0.3684], ["N", 0.6667, 0.6667, 0.3684], ["N", 0.8333, 1.0, 0.3684], ["N", 0.6667, 0.1667, 0.3684], ["N", 0.8333, 0.5, 0.3684], ["N", 0.0, 0.8333, 0.3684], ["N", 1.0, 0.3333, 0.3684], ["H", 0.3333, 1.0, 0.3463], ["H", 0.1667, 0.1667, 0.3463], ["H", 0.3333, 0.5, 0.3463], ["H", 0.5, 0.8333, 0.3463], ["H", 0.6667, 0.6667, 0.3463], ["H", 0.6667, 0.1667, 0.3463], ["H", 0.8333, 0.5, 0.3463], ["H", 0.0, 0.8333, 0.3463], ["H", 1.0, 0.3333, 0.3463], ["Ga", 0.0012, 0.5001, 0.9998], ["Ga", 0.1692, 0.8273, 0.0021], ["Ga", 0.0031, 0.001, 0.001], ["Ga", 0.1678, 0.335, 0.0069], ["Ga", 0.3422, 0.6724, 0.0002], ["Ga", 0.3385, 0.1702, 0.0013], ["Ga", 0.5049, 0.502, 0.0005], ["Ga", 0.6706, 0.8369, 0.998], ["Ga", 0.5021, 0.0055, 0.9983], ["Ga", 0.6704, 0.3388, 0.9996], ["Ga", 0.8362, 0.6725, 0.9995], ["Ga", 0.8315, 0.1654, 0.9984], ["N", 0.1708, 0.6618, 0.0145], ["N", 0.3344, 0.9996, 0.0143], ["N", 0.1702, 0.1694, 0.0146], ["N", 0.3364, 0.5021, 0.014], ["N", 0.5054, 0.8398, 0.0132], ["N", 0.5033, 0.3365, 0.0147], ["N", 0.6684, 0.6709, 0.0141], ["N", 0.8371, 0.0032, 0.0136], ["N", 0.6691, 0.1711, 0.0136], ["N", 0.838, 0.5054, 0.0134], ["N", 0.0045, 0.834, 0.0146], ["N", 0.9989, 0.3319, 0.0138], ["Ga", 0.1671, 0.6657, 0.0564], ["Ga", 0.3343, 0.9997, 0.0561], ["Ga", 0.167, 0.1653, 0.0571], ["Ga", 0.3355, 0.502, 0.0568], ["Ga", 0.5018, 0.8354, 0.0555], ["Ga", 0.501, 0.334, 0.0563], ["Ga", 0.6675, 0.6682, 0.0558], ["Ga", 0.8331, 0.0003, 0.0556], ["Ga", 0.6665, 0.1671, 0.0555], ["Ga", 0.8335, 0.501, 0.0557], ["Ga", 1.0, 0.8326, 0.0563], ["Ga", 0.9975, 0.3326, 0.0566], ["N", 0.0, 0.5, 0.07], ["N", 0.1667, 0.8333, 0.07], ["N", 0.0, 0.0, 0.07], ["N", 0.1667, 0.3333, 0.07], ["N", 0.3333, 0.6667, 0.07], ["N", 0.3333, 0.1667, 0.07], ["N", 0.5, 0.5, 0.07], ["N", 0.6667, 0.8333, 0.07], ["N", 0.5, 0.0, 0.07], ["N", 0.6667, 0.3333, 0.07], ["N", 0.8333, 0.6667, 0.07], ["N", 0.8333, 0.1667, 0.07], ["Ga", 0.0, 0.5, 0.1124], ["Ga", 0.1667, 0.8333, 0.1124], ["Ga", 0.0, 0.0, 0.1124], ["Ga", 0.1667, 0.3333, 0.1124], ["Ga", 0.3333, 0.6667, 0.1124], ["Ga", 0.3333, 0.1667, 0.1124], ["Ga", 0.5, 0.5, 0.1124], ["Ga", 0.6667, 0.8333, 0.1124], ["Ga", 0.5, 0.0, 0.1124], ["Ga", 0.6667, 0.3333, 0.1124], ["Ga", 0.8333, 0.6667, 0.1124], ["Ga", 0.8333, 0.1667, 0.1124], ["N", 0.1667, 0.6667, 0.1262], ["N", 0.3333, 1.0, 0.1262], ["N", 0.1667, 0.1667, 0.1262], ["N", 0.3333, 0.5, 0.1262], ["N", 0.5, 0.8333, 0.1262], ["N", 0.5, 0.3333, 0.1262], ["N", 0.6667, 0.6667, 0.1262], ["N", 0.8333, 1.0, 0.1262], ["N", 0.6667, 0.1667, 0.1262], ["N", 0.8333, 0.5, 0.1262], ["N", 0.0, 0.8333, 0.1262], ["N", 1.0, 0.3333, 0.1262], ["Ga", 0.1667, 0.6667, 0.1686], ["Ga", 0.3333, 1.0, 0.1686], ["Ga", 0.1667, 0.1667, 0.1686], ["Ga", 0.3333, 0.5, 0.1686], ["Ga", 0.5, 0.8333, 0.1686], ["Ga", 0.5, 0.3333, 0.1686], ["Ga", 0.6667, 0.6667, 0.1686], ["Ga", 0.8333, 1.0, 0.1686], ["Ga", 0.6667, 0.1667, 0.1686], ["Ga", 0.8333, 0.5, 0.1686], ["Ga", 0.0, 0.8333, 0.1686], ["Ga", 1.0, 0.3333, 0.1686], ["N", 0.0, 0.5, 0.1824], ["N", 0.1667, 0.8333, 0.1824], ["N", 0.0, 0.0, 0.1824], ["N", 0.1667, 0.3333, 0.1824], ["N", 0.3333, 0.6667, 0.1824], ["N", 0.3333, 0.1667, 0.1824], ["N", 0.5, 0.5, 0.1824], ["N", 0.6667, 0.8333, 0.1824], ["N", 0.5, 0.0, 0.1824], ["N", 0.6667, 0.3333, 0.1824], ["N", 0.8333, 0.6667, 0.1824], ["N", 0.8333, 0.1667, 0.1824], ["Ga", 0.0, 0.5, 0.2247], ["Ga", 0.1667, 0.8333, 0.2247], ["Ga", 0.0, 0.0, 0.2247], ["Ga", 0.1667, 0.3333, 0.2247], ["Ga", 0.3333, 0.6667, 0.2247], ["Ga", 0.3333, 0.1667, 0.2247], ["Ga", 0.5, 0.5, 0.2247], ["Ga", 0.6667, 0.8333, 0.2247], ["Ga", 0.5, 0.0, 0.2247], ["Ga", 0.6667, 0.3333, 0.2247], ["Ga", 0.8333, 0.6667, 0.2247], ["Ga", 0.8333, 0.1667, 0.2247], ["N", 0.1667, 0.6667, 0.2386], ["N", 0.3333, 1.0, 0.2386], ["N", 0.1667, 0.1667, 0.2386], ["N", 0.3333, 0.5, 0.2386], ["N", 0.5, 0.8333, 0.2386], ["N", 0.5, 0.3333, 0.2386], ["N", 0.6667, 0.6667, 0.2386], ["N", 0.8333, 1.0, 0.2386], ["N", 0.6667, 0.1667, 0.2386], ["N", 0.8333, 0.5, 0.2386], ["N", 0.0, 0.8333, 0.2386], ["N", 1.0, 0.3333, 0.2386], ["H", 0.3333, 1.0, 0.2607], ["H", 0.1667, 0.1667, 0.2607], ["H", 0.3333, 0.5, 0.2607], ["H", 0.5, 0.8333, 0.2607], ["H", 0.6667, 0.6667, 0.2607], ["H", 0.6667, 0.1667, 0.2607], ["H", 0.8333, 0.5, 0.2607], ["H", 0.0, 0.8333, 0.2607], ["H", 1.0, 0.3333, 0.2607], ["Sc", 0.8175, 0.4672, 0.6729], ["O", 0.9917, 0.6182, 0.6994], ["O", 0.5017, 0.5103, 0.9611], ["O", 0.3391, 0.9988, 0.8539], ["Sc", 0.5145, 0.1534, 0.6661], ["O", 0.7972, 0.9762, 0.9091], ["O", 0.8434, 0.498, 0.9135], ["O", 0.8231, 0.1744, 0.959], ["O", 0.0448, 0.8852, 0.9129], ["O", 0.2746, 0.4078, 0.8716], ["Sc", 0.1654, 0.02, 0.8831], ["Al", 0.3554, 0.3428, 0.6621], ["O", 0.6724, 0.2017, 0.9127], ["O", 0.0365, 0.194, 0.8387], ["Sc", 0.659, 0.009, 0.9346], ["O", 0.1059, 0.1539, 0.8949], ["Al", 0.9314, 0.7021, 0.7222], ["O", 0.191, 0.3145, 0.6484], ["Sc", 0.4794, 0.8358, 0.6644], ["O", 0.5138, 0.0306, 0.9589], ["O", 0.9863, 0.9803, 0.6448], ["O", 0.6146, 0.6788, 0.6951], ["O", 0.8886, 0.1774, 0.7859], ["Al", 0.4794, 0.7501, 0.7582], ["O", 0.6341, 0.7981, 0.6448], ["Al", 0.1503, 0.3347, 0.9002], ["O", 0.4371, 0.1287, 0.7092], ["O", 0.7293, 0.2674, 0.8494], ["O", 0.5833, 0.8369, 0.7893], ["O", 0.6661, 0.3608, 0.9603], ["Sc", 0.3535, 0.2888, 0.782], ["O", 0.5223, 0.3209, 0.8573], ["Al", 0.0548, 0.9758, 0.7585], ["O", 0.9342, 0.827, 0.6974], ["Sc", 0.9154, 0.1054, 0.8743], ["Sc", 0.7277, 0.0088, 0.7667], ["O", 0.3644, 0.342, 0.7004], ["O", 0.1368, 0.8323, 0.6496], ["O", 0.6361, 0.1158, 0.7495], ["Sc", 0.8137, 0.7442, 0.8422], ["O", 0.1714, 0.7194, 0.9013], ["O", 0.337, 0.8086, 0.6943], ["O", 0.2191, 0.1212, 0.7473], ["Sc", 0.5075, 0.1993, 0.937], ["O", 0.8289, 0.4423, 0.7486], ["O", 0.8887, 0.957, 0.7512], ["Sc", 0.645, 0.7947, 0.8868], ["O", 0.7825, 0.7092, 0.9021], ["O", 0.057, 0.0038, 0.7968], ["O", 0.4653, 0.9859, 0.6416], ["Sc", 0.1562, 0.6777, 0.6713], ["O", 0.5457, 0.3735, 0.9097], ["Al", 0.1781, 0.7504, 0.7635], ["O", 0.358, 0.672, 0.96], ["O", 0.3515, 0.806, 0.7535], ["Sc", 0.6778, 0.5376, 0.9352], ["O", 0.0263, 0.9968, 0.9622], ["Sc", 0.4761, 0.9637, 0.7232], ["Sc", 0.191, 0.9514, 0.8199], ["Al", 0.8625, 0.4323, 0.8357], ["O", 0.5096, 0.6082, 0.9087], ["O", 0.8015, 0.9113, 0.8552], ["O", 0.1048, 0.5702, 0.7718], ["O", 0.77, 0.6564, 0.7392], ["Sc", 0.3539, 0.8914, 0.8893], ["O", 0.0334, 0.4684, 0.8259], ["Sc", 0.7791, 0.8595, 0.7155], ["O", 0.851, 0.5608, 0.8573], ["O", 0.5211, 0.8834, 0.899], ["O", 0.5454, 0.377, 0.7571], ["O", 0.6721, 0.3103, 0.645], ["Sc", 0.8635, 0.8699, 0.936], ["O", 0.5943, 0.6504, 0.8528], ["Al", 0.2948, 0.1641, 0.7127], ["Sc", 0.5518, 0.5154, 0.7229], ["Sc", 0.9584, 0.6846, 0.8932], ["O", 0.1865, 0.7846, 0.8024], ["O", 0.7964, 0.4255, 0.8015], ["O", 0.9961, 0.5181, 0.6474], ["Sc", 0.1791, 0.639, 0.9403], ["O", 0.311, 0.6734, 0.6456], ["O", 0.5997, 0.0265, 0.6864], ["Al", 0.7784, 0.1415, 0.6826], ["O", 0.8239, 0.6926, 0.9605], ["Al", 0.4032, 0.5604, 0.9394], ["O", 0.9742, 0.2994, 0.8985], ["O", 0.49, 0.4982, 0.6459], ["Al", 0.6428, 0.6517, 0.6593], ["O", 0.7847, 0.6318, 0.6474], ["O", 0.0119, 0.4903, 0.9601], ["O", 0.4138, 0.4269, 0.8161], ["Sc", 0.731, 0.528, 0.7749], ["O", 0.2275, 0.4511, 0.9292], ["Sc", 0.6589, 0.2952, 0.7288], ["O", 0.175, 0.2926, 0.7898], ["O", 0.4723, 0.5887, 0.7591], ["Al", 0.0196, 0.1477, 0.8021], ["Al", 0.0576, 0.9108, 0.6697], ["O", 0.3629, 0.1378, 0.8051], ["O", 0.3735, 0.2032, 0.6467], ["Sc", 0.0251, 0.1448, 0.6687], ["Sc", 0.6925, 0.3577, 0.8843], ["O", 0.0678, 0.814, 0.7493], ["Sc", 0.4762, 0.4657, 0.8745], ["O", 0.3265, 0.037, 0.9109], ["O", 0.7293, 0.6636, 0.8043], ["O", 0.0454, 0.8661, 0.8536], ["Sc", 0.9215, 0.3835, 0.7767], ["O", 0.6903, 0.8659, 0.9589], ["O", 0.3379, 0.1593, 0.9621], ["O", 0.653, 0.4346, 0.6993], ["O", 0.3172, 0.6077, 0.8175], ["O", 0.6048, 0.8686, 0.7327], ["Sc", 0.5105, 0.1754, 0.8347], ["Sc", 0.526, 0.6377, 0.8087], ["Sc", 0.8695, 0.3351, 0.9319], ["O", 0.8631, 0.1666, 0.6482], ["O", 0.1583, 0.0754, 0.6874], ["O", 0.1778, 0.8044, 0.9624], ["Sc", 0.1861, 0.9741, 0.9456], ["Al", 0.1698, 0.6157, 0.8086], ["O", 0.7863, 0.2922, 0.6957], ["Sc", 0.2219, 0.398, 0.8288], ["O", 0.8697, 0.0652, 0.6982]]}, "definitions": "The barrier for holes is the channel's valence edge less the insulator's, and that for electrons is the insulator's conduction edge less the channel's. By our own rule, the glass's valence edge passes over one filled level for every 20 anions, which in oxides usually puts it 0.2 to 0.7 eV under the highest, and with nitrogen can put it further. Its conduction edge passes over up to as many empty levels that are spread over fewer than ten atoms.", "run_times": ["r²SCAN and HSE06 on the channel's crystal (4 atoms): 11 s on 16 vCPUs (Intel Xeon).", "melt, quench and vibrations of the glass with PET-MAD, 6 runs (110 atoms): 3,512 to 3,776 s each on 4 vCPUs (AMD EPYC).", "r²SCAN relaxation of the glass in the DFT code, 6 runs (110 atoms): 151 to 468 s each on 16 vCPUs (AMD EPYC).", "levels of the glass in the DFT code, once with HSE06 and twice with dielectric-dependent PBE0, 6 runs (110 atoms): 297 to 659 s each on 16 vCPUs (AMD EPYC, Intel Xeon).", "melt and quench of the insulator on the channel with PET-MAD, 10 runs (292 atoms): 882 to 1,529 s each on 16 vCPUs (AMD EPYC, Intel Xeon).", "r²SCAN relaxation of the stack in the DFT code, 10 runs (382 atoms): 391 to 1,156 s each on 16 vCPUs (Intel Xeon)."]}